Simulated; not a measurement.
{"formula": "CsAlH4", "space_group": "Pnma", "property": "electronic permittivity and Born charges", "method": {"name": "HSE06 perturbation theory, with the ions held, on the structure from r²SCAN", "program": "dft", "known_error": "In our tests of HSE06 on 19 crystals without moments, the electronic permittivity was typically 2% from the measured one, and at worst 35% too low."}, "notes": ["The indices and the reflectance, at normal incidence, hold well below the gap and above the vibrations, and the polarisability is by Clausius and Mossotti's relation. A single permittivity is a mean over directions, and the single index and the reflectance follow from the mean electronic permittivity. The principal indices are listed lowest first, and the birefringence is their spread.", "Tensors have x along a and y in the plane of a and b, and a Born tensor is that of the atom at its site's listed position, with a row for each direction of the field. An element's sites are numbered in the structure's order.", "The structure's stability wasn't tested in HSE06.", "The remaining notes are on the crystal's structure and ground state.", "The gap in r²SCAN is typically 20 to 30% too narrow, by our tests."], "values": {"electronic_permittivity": 2.48, "refractive_index": 1.58, "principal_refractive_indices": [1.574, 1.577, 1.578], "birefringence": 0.004, "reflectance_below_the_gap": 0.05, "electronic_polarisability_Å3_per_formula_unit": 9.34, "electronic_permittivity_tensor": [[2.49, 0, 0], [0, 2.49, 0], [0, 0, 2.48]], "born_charges_e": [{"site": "Cs", "mean": 1.22, "tensor": [[1.24, 0, -0.06], [0, 1.21, 0], [-0.06, 0, 1.21]]}, {"site": "Al", "mean": 1.38, "tensor": [[1.35, 0, 0.06], [0, 1.43, 0], [0.02, 0, 1.36]]}, {"site": "H1", "mean": -0.65, "tensor": [[-0.66, 0, 0.1], [0, -0.6, 0], [0.12, 0, -0.68]]}, {"site": "H2", "mean": -0.64, "tensor": [[-0.75, 0, 0.12], [0, -0.57, 0], [0.12, 0, -0.6]]}, {"site": "H3", "mean": -0.66, "tensor": [[-0.59, 0.01, -0.03], [0.01, -0.73, 0.11], [-0.01, 0.1, -0.65]]}]}, "structure": {"cell": {"a": 9.949, "b": 6.029, "c": 7.882}, "sites": [["Cs", "4c", 0.1809, 0.25, 0.1621], ["Al", "4c", 0.065, 0.25, 0.6847], ["H", "4c", 0.1902, 0.25, 0.5521], ["H", "4c", 0.4194, 0.25, 0.9088], ["H", "8d", 0.0785, 0.0324, 0.8064]], "relaxed_in": "r²SCAN", "starting_structure": "a calculated one from the Materials Cloud three-dimensional crystals database, as copied in the data set Massive Atomic Diversity"}, "ground_state": {"method": "r²SCAN", "program": "dft", "energy_above_hull_meV_per_atom": 0, "magnetic_order": "none"}, "run_times": {"this_property": ["HSE06 single point (24 atoms, 8 k-points): 14 s on 16 vCPUs (AMD EPYC).", "HSE06 DFPT permittivity and Born charges with their ground state (24 atoms, 8 k-points, further k-points of its own for the field's response): 31 s on 16 vCPUs (AMD EPYC).", "Together these used 12 vCPU-minutes."]}}